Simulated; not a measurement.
{"formula": "La6Co13Sb", "space_group": "I4/mcm", "property": "orbital make-up of the electronic states", "method": {"name": "r²SCAN, with Löwdin's projections of the states", "program": "our DFT code", "known_error": "In our tests on 61 crystals, our DFT code and VASP agreed within 0.05 eV on a centre and 1 point on a share nine times in ten, but another choice of orbitals often changes a share by 10 to 60% of itself, and typically moves a centre by 0.1 eV, or by 0.3 for an early metal's d and 0.7 for a metal's p."}, "notes": ["Our DFT code projects the states on free atoms' orbitals, made orthogonal by Löwdin's method, and our own script averages over energy, so counts and shares are approximate.", "A shell's centre is the mean energy of the middle 80% of its filled states, over all its element's atoms, and its marks are the means around their 10% and 90% points. Its count includes its share of the bonds, so a formally empty shell has one too.", "Energies are from the Fermi level, and states are counted down to −12 eV, or −17 for La 5d, Sb 5s and Sb 5p. A shell may have gaps between its marks, so its centre is a mean and needn't be a level. Weight in a distant band can pull a mark far out, and the centre too.", "Densities of states are of both spins, and are converged to about 5%, except beside narrow peaks and in dips. Those at the Fermi level are averaged over about 0.1 eV, so beside a steep edge they take in its tail.", "The rest of the states lies in shells that aren't named, such as most elements' outer s, or in no orbital, as between the atoms. Most metals' empty p shells aren't projected on, so their neighbours' counts and shares take in part of that weight.", "The d shell of La is wide enough to take in part of the neighbours' states, so its weight in the filled states and at the Fermi level can be too high.", "The f shell of La is empty in the free atom, so its count is mixed in from other states, and its weight in the filled states and at the Fermi level depends much on the projection.", "These states are calculated without spin–orbit coupling, which would split Sb 5p.", "The remaining notes are on the crystal's structure and ground state.", "r²SCAN puts the magnetic metals Cr, Fe and Co too low in energy beside many of their compounds, so one that has been made can seem unstable, most of all where that element is among its competing phases.", "r²SCAN can give a metal moments that are too large, or that the real one lacks, and can choose the wrong order."], "structure": {"cell": {"a": 7.975, "c": 23.832}, "sites": [["La", "8f", 0, 0, 0.1024], ["La", "16l", 0.1554, 0.6554, 0.1825], ["Co", "4d", 0, 0.5, 0], ["Co", "16k", 0.0635, 0.2103, 0], ["Co", "16l", 0.1128, 0.6128, 0.4139], ["Co", "16l", 0.1789, 0.6789, 0.0546], ["Sb", "4a", 0, 0, 0.25]], "relaxed_in": "r²SCAN", "starting_structure": "a calculated one from the Materials Project"}, "values": {"filled_shells": {"La 5d": {"electrons_per_atom": 2.4, "centre_eV": -1.81, "lower_mark_eV": -4.5, "upper_mark_eV": -0.4}, "La 4f": {"electrons_per_atom": 0.2, "centre_eV": -1.4, "lower_mark_eV": -3.5, "upper_mark_eV": -0.3}, "Co 3d": {"electrons_per_atom": 7.7, "centre_eV": -2.63, "lower_mark_eV": -4.5, "upper_mark_eV": -0.8}, "Sb 5s": {"electrons_per_atom": 1.5, "centre_eV": -9.48, "lower_mark_eV": -9.6, "upper_mark_eV": -8.8}, "Sb 5p": {"electrons_per_atom": 3.7, "centre_eV": -2.77, "lower_mark_eV": -3.4, "upper_mark_eV": -1.4}}, "states_at_the_fermi_level_per_eV_per_atom": 0.7, "mean_states_per_eV_per_atom_in_ranges_from_the_fermi_level": {"−1.5 to 0 eV": 1.02, "−0.3 to 0 eV": 0.89, "0 to 0.3 eV": 0.85, "0 to 1.5 eV": 1.21}, "shares_at_the_fermi_level_percent": {"Co 3d": 65, "La 5d": 21, "La 4f": 3, "Sb 5p": 1, "the rest": 11}, "states_at_the_fermi_level_per_eV_per_atom_of_its_element": {"La 5d": 0.5, "La 4f": 0.059, "Co 3d": 0.7, "Sb 5s": 0.013, "Sb 5p": 0.11}}, "ground_state": {"method": "r²SCAN", "program": "our DFT code", "energy_above_hull_meV_per_atom": 16, "magnetic_order": "ferromagnetic"}, "notes_on_the_results": {"notes": ["Within 1.5 eV of the Fermi level the density of states, per eV and atom and averaged over about 0.1 eV, is highest (1.45) at +1.15 eV. Within 1.5 eV of the Fermi level it is lowest (0.70) at the Fermi level."]}, "run_times": {"this_property": ["Our DFT code, r²SCAN single point with density of states (40 atoms, 5×5×5 k-mesh, 9×9×9 k-mesh for the density of states, spin-polarised): 10 min on 16 vCPUs (AMD EPYC)."]}}